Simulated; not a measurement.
{"formula": "MgAl2S4", "space_group": "Pnma", "property": "doping limits", "method": {"name": "r²SCAN supercells of the charged native defects, at one k-point, corrected for their size, and set against HSE06's band edges", "program": "VASP 6.6.1, with our DFT code for the band edges and the permittivity, and pydefect 0.10.1 for the correction", "known_error": "Where two crystals' limits differed by 0.75 eV or more, the one with the lower value had reached the higher measured carrier density in 26 of 26 p-type pairs, mostly against three oxides, and 36 of 47 n-type ones, and in wide gaps the limits can be too hopeful by 0.7 eV or more."}, "notes": ["The limits are from vacancies of Mg, Al and S; interstitial Mg, Al and S; the antisites S on Mg, S on Al, Mg on S, Al on S, Al on Mg and Mg on Al. Net charges are in brackets, with any spin. With its electrons paired, each is taken at its usual charges, or, if it has none, at growing charges of both signs, up to one that is too great for it, and beyond 4 only as far as its ions' full charges lead. Unpaired electrons are tried where one of those states has a level for them. A listed state needn't be the defect's stable one anywhere in the gap, and at a high charge may include carriers that the host traps beside it. The supercell has 112 atoms, and its images lie 13.9 Å apart. There, at one mean-value k-point, away from Γ, VASP relaxed 106 defect structures with PBEsol, and then, with r²SCAN, each defect's best at each charge that it held. A relaxation stops, often at its first step in the second functional, once it is predicted to gain under 4 meV more in the first or 8 meV in the second, and that gain is counted. One that runs out of steps may have up to 50 meV left. The size correction (after Kumagai and Oba) uses a static permittivity of 9.3 to 10.1 by axis.", "A limit is the Fermi level at which the first of these native defects costs nothing, and says nothing of whether a dopant dissolves or is shallow.", "The remaining notes are on the crystal's structure and ground state.", "The gap in r²SCAN is typically 20 to 30% too narrow, by our tests."], "caution": "The crystal's structure or ground state is in some doubt; see the notes after the results.", "structure": {"cell": {"a": 12.549, "b": 7.234, "c": 5.925}, "sites": [["Mg", "4c", 0.2347, 0.25, 0.4979], ["Al", "4a", 0, 0, 0], ["Al", "4c", 0.4149, 0.25, 0.91], ["S", "4c", 0.0739, 0.25, 0.7711], ["S", "4c", 0.4158, 0.25, 0.2868], ["S", "8d", 0.158, 0.5048, 0.2396]], "relaxed_in": "r²SCAN", "starting_structure": "a measured one from the Crystallography Open Database"}, "values": {"host_band_gap_eV": 4.06, "p_type_limit_above_valence_band_eV": 0.89, "n_type_limit_below_conduction_band_eV": 0.82, "growth_for_these_limits": "the best for each doping"}, "ground_state": {"method": "r²SCAN", "program": "our DFT code", "energy_above_hull_meV_per_atom": 0, "magnetic_order": "none"}, "notes_on_the_results": {"notes": ["Aligned by the mean electrostatic potential, HSE06's valence-band top lies 0.44 eV below r²SCAN's, and its conduction-band bottom 0.08 eV above r²SCAN's, whose gap is 3.53 eV with the supercell's settings. The chemical potentials are bounded by the crystal's competing phases, calculated in our DFT code with r²SCAN at 0 K. Any lower form of its own formula is ignored.", "p-type limit: 0.89 eV, counted from the valence-band top into the gap. With the Fermi level there, Al on Mg (+) costs nothing. This is in the growth that favours p-type doping most, with chemical potentials, counted from the elements at 0 K, of −3.35 eV for Mg, −3.23 eV for Al and 0.00 eV for S, in equilibrium with elemental S and solid MgS from the Materials Project.", "In that growth, with the Fermi level at the valence-band top, the formation energies, in the order in which the donors would pin it, are −0.89 eV for Al on Mg (+), −0.94 eV for interstitial Mg (2+), −0.70 eV for the S vacancy (2+), −0.90 eV for interstitial Al (3+), −0.34 eV for Mg on S (4+), −0.13 eV for Al on S (5+), 0.02 eV for S on Al (3+), 0.19 eV for S on Al (2+, spin 1/2), 0.39 eV for S on Mg (2+), 1.30 eV for Al on S (4+, spin 1/2), 1.65 eV for Mg on S (3+, spin 1/2), 2.17 eV for Al on S (3+), 1.46 eV for interstitial Al (2+, spin 1/2), 0.80 eV for S on Al (+), 1.19 eV for S on Mg (+, spin 1/2), 2.72 eV for Mg on S (2+), 3.83 eV for Al on S (2+, spin 1/2), 2.36 eV for the S vacancy (+, spin 1/2), 5.49 eV for Mg on S (+, spin 1/2) and 5.95 eV for Al on S (+). Al on Mg (+) has 6 S at 2.46 to 2.51 Å, where Mg had 6 S at 2.58 to 2.65 Å.", "n-type limit: 0.82 eV, counted from the conduction-band bottom into the gap. With the Fermi level there, Mg on Al (−) costs nothing. This is in the growth that favours n-type doping most, with chemical potentials, counted from the elements at 0 K, of −1.51 eV for Mg, 0.00 eV for Al and −2.07 eV for S, in equilibrium with elemental Al and solid Al₂S₃ from the Materials Project.", "In that growth, with the Fermi level at the conduction-band bottom, the formation energies, in the order in which the acceptors would pin it, are −0.82 eV for Mg on Al (−), −1.08 eV for the Mg vacancy (2−), −0.52 eV for the Al vacancy (3−), 1.51 eV for the Al vacancy (2−, spin 1/2), 2.51 eV for Al on S (3−), 2.02 eV for the S vacancy (2−), 2.18 eV for interstitial S (2−), 2.73 eV for S on Mg (2−), 2.73 eV for Al on S (2−, spin 1/2), 1.78 eV for the Mg vacancy (−, spin 1/2), 1.78 eV for the S vacancy (−, spin 1/2), 4.05 eV for Mg on S (2−), 2.44 eV for Al on S (−), 3.59 eV for interstitial S (−, spin 1/2), 4.17 eV for Mg on S (−, spin 1/2) and 4.75 eV for S on Mg (−, spin 1/2). Where a defect costs more at a greater charge, by these energies it never takes that charge with the Fermi level in the gap. Mg on Al (−) has 6 S at 2.55 to 2.58 Å, where Al had 6 S at 2.44 Å.", "HSE06 often falls short in a gap this wide. DD-RSH-CAM, a hybrid whose exact exchange follows the crystal's screening in r²SCAN, puts the band edges 4.7 eV apart, by our DFT code and without spin–orbit coupling. With its edges in place of HSE06's, the same defects would give a p-type limit of 1.25 eV and an n-type limit of 1.13 eV. In our tests on four oxides and nitrides, published n-type limits lay within about 0.2 eV of DD-RSH-CAM's, and three p-type ones between the two hybrids'.", "S on Mg (4+) and S on Mg (3+) are left out, since each doesn't hold that charge here, and takes electrons from the valence band or from distant atoms. S on Mg (4−), S on Mg (3−), Mg on S (4−) and Mg on S (3−) are left out, since each doesn't hold that charge here, and gives electrons to the conduction band or to distant atoms. Whether a defect holds a charge was tested only in PBEsol or r²SCAN, so a state that is left out might be held with the Fermi level between r²SCAN's band edge and HSE06's.", "The remaining notes are on the crystal's structure and ground state.", "Only estimates put some other structures of this formula higher, so one may still be lower. They rest on stored DFT results in ABINIT's r²SCAN, shifted by a fit to the scale of our DFT code's r²SCAN. Only the shift depends on structures that a learned potential relaxed."]}, "run_times": {"this_property": ["Our DFT code, r²SCAN single point (28 atoms, 16 k-points): 13 s on 4 vCPUs (AMD EPYC).", "Our DFT code, HSE06 single point with band energies (28 atoms, 18 k-points, bands at 4 k-points): 3.2 min on 16 vCPUs (AMD EPYC).", "Our DFT code, r²SCAN single point with band energies (28 atoms, 40 k-points, bands at 4 k-points): 18 s on 4 vCPUs (AMD EPYC).", "Our DFT code, r²SCAN DFPT Γ-point phonons, permittivity and Born charges with their ground state (28 atoms, 16 k-points, further k-points of its own for the field's response): 67 s on 16 vCPUs (AMD EPYC).", "pydefect, finite-size charge corrections, 142 runs: 1 to 5 s each on 4 vCPUs, summing to 6.4 min.", "Our DFT code, r²SCAN DFPT permittivity and Born charges with their ground state (28 atoms, 16 k-points, further k-points of its own for the field's response): 2.2 min on 4 vCPUs (Intel Xeon Platinum 8488C).", "Our DFT code, RPA@r²SCAN dielectric matrix at one q-point with its ground state (28 atoms, 2 k-points, 2,244 empty bands, 100 eV screening cutoff): 2.1 min on 16 vCPUs (AMD EPYC).", "Our DFT code, DD-RSH-CAM single point (28 atoms, 18 k-points): 1.8 min on 16 vCPUs (AMD EPYC).", "Our DFT code, DD-RSH-CAM's screened stand-in single point with band energies (28 atoms, 18 k-points, bands at 4 k-points): 3.3 min on 16 vCPUs (AMD EPYC).", "Its runs, timed or not, include those on the perfect crystal, and any on an element, but not those behind its hull of competing phases."]}}